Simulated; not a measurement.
{"formula": "Ti3O5(OH)2", "space_group": "C2/m", "property": "the band gap in LAK, TASK, mTASK or HLE17, semilocal stand-ins for a hybrid", "method": {"name": "a meta-GGA made for gaps, starting from the crystal as relaxed in r²SCAN+rVV10", "program": "VASP 6.6.1", "settings": {"functional": "LAK"}, "run_in": "LAK", "in_general": "Each meta-GGA is self-consistent on the ground state's structure and magnetic order, without spin–orbit coupling. Against measured gaps, our mean signed errors for s–p semiconductors and for insulators over 4.5 eV were: TASK +0.1 and −0.5 eV, mTASK +0.4 and +0.5, LAK −0.2 and −2.4, HLE17 −0.3 and −1.7, and r²SCAN −0.6 and −2.5. All were low for oxides with empty d shells, and TASK averaged −0.7 in oxides and fluorides. VASP gives the levels, and our own scripts find the band edges. Any check in GPAW calls Libxc through a wrapper of our own for LAK and HLE17, and makes some of its PAW files afresh."}, "values": {"band_gap_in_LAK_in_eV": 3.66, "excess_of_the_least_direct_gap_over_the_band_gap_in_LAK_in_eV": 0.05}, "structure": {"cell": {"a": 15.793, "b": 3.724, "c": 9.412, "beta": 98.29}, "sites": [["Ti", "4i", 0.1229, 0, 0.349], ["Ti", "4i", 0.1736, 0, 0.0172], ["Ti", "4i", 0.2286, 0, 0.7162], ["O", "4i", 0.0131, 0, 0.3581], ["O", "4i", 0.0779, 0, 0.1165], ["O", "4i", 0.133, 0, 0.8322], ["O", "4i", 0.1695, 0, 0.545], ["O", "4i", 0.2393, 0, 0.244], ["O", "4i", 0.2936, 0, 0.9545], ["O", "4i", 0.3467, 0, 0.6699], ["H", "4i", 0.0163, 0, 0.104], ["H", "4i", 0.044, 0, 0.6983]], "relaxed_in": "r²SCAN+rVV10", "starting_structure": "a calculated one from the Materials Project"}, "notes_on_the_results": {"notes": ["Band gap in LAK, by VASP, on the structure that r²SCAN+rVV10 gave: 3.66 eV, indirect, from a point near k = (0.22, 0.14, 0.2) to the zone-boundary point k = (1, 0, 0). The least direct gap is 3.71 eV, at a point near k = (0.17, 0, 0.17). Here k is in the reciprocal axes of the conventional cell.", "Band gap in r²SCAN+rVV10 itself, by our DFT code in the ground state: 3.54 eV, indirect, from a point near k = (0.22, 0.13, 0.2) to the zone-boundary point k = (1, 0, 0)."]}, "run_times": {"this_calculation": ["VASP, LAK ground state and band-edge search (24 atoms, 36 k-points): 13 min on 16 vCPUs (AMD EPYC)."]}}